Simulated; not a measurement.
{"formula": "Ni9AlSi2", "space_group": "P4/mmm", "property": "electric field gradients and quadrupole couplings", "method": {"name": "r²SCAN", "program": "our DFT code", "known_error": "In our tests on 74 crystals, none a known magnet or with a U, 83 quadrupole couplings lay typically 10% from the measured ones, but small ones can be far off, and in four salts with nearly degenerate d orbitals Fe's Mössbauer splittings were mostly 1.6 to 3 times too large."}, "notes": ["The gradients are for atoms at rest. Vzz is the tensor's principal value of largest size. A coupling is the size of eQVzz/h, for the isotope's tabulated quadrupole moment Q (Stone, IAEA, INDC(NDS)-0833, 2021). A site's number counts its element's sites in the structure's order.", "The gradient at Ni1, Ni2, Ni3 and Ni4 is less sure than the known error says. In our repeats of gradients over 0.3 × 10²¹ V/m² that passed our other checks, our DFT code's and VASP's sizes differed by over a quarter at 17 of 48 sites of Ni and 12 of 44 of Ir, against 4% of all others.", "The gradients are those of the magnetic state, whose order, uneven filling of the orbitals or slight distortion can give a site a gradient or an asymmetry that the structure's symmetry forbids. Where it makes a site's atoms differ, the largest is given. An NQR line leaves out the hyperfine field of that order, which would split it."], "caution": "Some of these results are doubtful; see the notes after them.", "structure": {"cell": {"a": 3.485, "c": 10.455}, "sites": [["Ni", "1a", 0, 0, 0], ["Ni", "2e", 0, 0.5, 0.5], ["Ni", "2g", 0, 0, 0.3364], ["Ni", "4i", 0, 0.5, 0.172], ["Al", "1c", 0.5, 0.5, 0], ["Si", "2h", 0.5, 0.5, 0.3332]], "relaxed_in": "r²SCAN", "starting_structure": "a calculated one from the Alexandria database"}, "values": {"sites": {"Ni1": {"Vzz_1e21_V_per_m2": -2.01, "asymmetry": 0.0, "isotope": "61Ni", "quadrupole_coupling_size_MHz": 7.87, "highest_NQR_line_MHz": 3.94}, "Ni2": {"Vzz_1e21_V_per_m2": -4.5, "asymmetry": 0.03, "isotope": "61Ni", "quadrupole_coupling_size_MHz": 17.6, "highest_NQR_line_MHz": 8.82}, "Ni3": {"Vzz_1e21_V_per_m2": -4.48, "asymmetry": 0.0, "isotope": "61Ni", "quadrupole_coupling_size_MHz": 17.5, "highest_NQR_line_MHz": 8.77}, "Ni4": {"Vzz_1e21_V_per_m2": -3.21, "asymmetry": 0.04, "isotope": "61Ni", "quadrupole_coupling_size_MHz": 12.6, "highest_NQR_line_MHz": 6.29}, "Al": {"Vzz_1e21_V_per_m2": 0.11, "asymmetry": 0.0, "Vzz_axis": "along c", "isotope": "27Al", "quadrupole_coupling_size_MHz": 0.407, "highest_NQR_line_MHz": 0.122}, "Si": {"Vzz_1e21_V_per_m2": -0.06, "asymmetry": 0.0}}}, "ground_state": {"method": "r²SCAN", "program": "our DFT code", "energy_above_hull_meV_per_atom": 1, "magnetic_order": "ferromagnetic", "kind_of_order_is_decided_in_this_method": false}, "notes_on_the_results": {"notes": ["By Löwdin's projections, Al's p orbital along the axis of Vzz holds 0.85 electrons, and the two across it 0.84 each on average. These counts move charge from anions to cations, so they compare only between sites with like neighbours, and to about 0.03 electron. In our tests an imbalance of under 0.2 electron followed the gradient poorly.", "At Ni1, Ni2, Ni3, Ni4 and Si, a coarser mesh of k-points may change the gradient by up to a quarter, or by 0.04 × 10²¹ V/m² where it is small.", "The remaining notes are on the crystal's structure and ground state.", "The magnetic order is undecided, since the lowest states are too close to rank with confidence. DFT often gives a metal weak moments that the real one lacks, so this one's may not be real."]}, "run_times": {"this_property": ["Our DFT code, r²SCAN single point with electric field gradients, 2 runs (12 atoms, spin-polarised): 33 s (726 k-points) and 62 s (1,452 k-points) on 16 vCPUs (AMD EPYC).", "Our DFT code, r²SCAN single point (12 atoms, 784 k-points, spin-polarised): 43 s on 16 vCPUs (AMD EPYC).", "Together these used 37 vCPU-minutes."]}}